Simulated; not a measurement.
{"formula": "BaLa2ZnO5", "space_group": "I4/mcm", "property": "point defect", "of": {"defect": "O vacancy", "site": ["O", "4c", 0, 0, 0]}, "method": {"name": "DD-RSH-CAM supercell at one k-point, with the atoms held where r²SCAN left them after a search in PBEsol, and corrected for its size", "program": "VASP 6.6.1, with our DFT code for the band gap and the permittivities, and pydefect 0.10.1 for the correction", "known_error": "Seven anion vacancies' levels were 0.2 eV from measured ones on average."}, "notes": ["In our tests on nine oxides of Zn, Cd or main-group metals, DD-RSH-CAM's gap was always wider than the measured one, by 0.7 eV on average. So this gap may be too wide, and levels may lie nearer one edge or both than is given.", "The remaining notes are on the crystal's structure and ground state.", "The gap in r²SCAN is typically 20 to 30% too narrow, by our tests."], "caution": "Some of these results are doubtful; see the notes after them.", "values": {"host_band_gap_eV": 5.79, "stable_charges": [2, 0], "further_charges_may_be_stable": true, "transition_levels": [{"charges": "+2/0", "above_valence_band_eV": 3.87, "below_conduction_band_eV": 1.92}]}, "structure": {"cell": {"a": 6.905, "c": 11.588}, "sites": [["Ba", "4a", 0, 0, 0.25], ["La", "8h", 0.1747, 0.6747, 0], ["Zn", "4b", 0, 0.5, 0.25], ["O", "4c", 0, 0, 0], ["O", "16l", 0.1452, 0.6452, 0.3661]], "relaxed_in": "r²SCAN", "starting_structure": "a measured one from the Crystallography Open Database"}, "ground_state": {"method": "r²SCAN", "program": "our DFT code", "energy_above_hull_meV_per_atom": 0, "magnetic_order": "none"}, "notes_on_the_results": {"notes": ["Charges from +2 to 0 were calculated, in a supercell of 72 atoms whose images lie 9.8 Å apart. There, at one mean-value k-point, away from Γ, VASP relaxed eight defect structures with PBEsol, and then, with r²SCAN, the best at each charge that the defect held. A relaxation stops, often at its first step in the second functional, once it is predicted to gain under 4 meV more in the first or 8 meV in the second, and that gain is counted. One that runs out of steps may have up to 50 meV left. The size correction (after Kumagai and Oba) uses a static permittivity of 25 to 34 by axis. Of two sites it is on the one that is lowest at a charge of +2, by 0.75 eV in PBEsol. Its other charges were started only there, and on another site its levels may differ.", "VASP then ran DD-RSH-CAM on three of the defect's structures and on the perfect cell, with the atoms held. Those are the states that were stable in r²SCAN or might become so, and the hybrid hasn't tested any other charge. The valence-band top is the perfect cell's highest level, moved by r²SCAN's step from its k-point to the true top, and the gap of 5.8 eV is DD-RSH-CAM's by our DFT code. DD-RSH-CAM's share of exact exchange falls from 100% at short range to 22% at long range, which is the inverse of the crystal's electronic permittivity, and is half way between at 0.3 Å.", "As the Fermi level rises through the gap, the defect's charge goes from +2 to 0. (+2/0) lies 3.87 eV above the valence-band top and 1.92 eV below the conduction-band bottom. It takes more than one electron at once, but there the charge +1 lies 0.04 eV higher, so near that a negative U isn't shown. No negative state was found to be stable in the gap.", "Counting from the valence-band top, the study from r²SCAN's energies, in HSE06's gap of 4.7 eV, has (+2/0) at 2.96 eV. That puts (+2/0) 1.69 eV below HSE06's conduction-band bottom.", "At a charge of +2, its 4 nearest La (at first 2.55 Å away) move about 0.15 Å outwards, its 2 nearest Ba (at first 2.90 Å away) move about 0.1 Å outwards, and its 8 nearest O (at first 3.07 Å away) move about 0.2 Å inwards. At a charge of 0, one O atom nearby moves 3.0 Å, into the empty site (so that the vacancy is then on that atom's site), and then has 4 La at 2.53 to 2.59 Å, 2 Ba at 2.87 to 2.99 Å and 4 O at 3.02 to 3.05 Å.", "Much of the conduction-band bottom lies on La, whose 4f levels r²SCAN misplaces, so the defect's levels are less sure than usual. No run was made at a negative charge, since the search stops where PBEsol shows no level of the defect's own for more electrons, so such a state isn't ruled out.", "At a charge of 0 the vacancy has moved from the site that is named to a neighbouring one, which may be of another kind. Only the nearest neighbours are listed, so longer bonds may be left out."]}, "run_times": {"this_property": ["Our DFT code, r²SCAN DFPT permittivity and Born charges with their ground state (18 atoms, 32 k-points, further k-points of its own for the field's response): 14 s on 16 vCPUs (AMD EPYC).", "Our DFT code, RPA@r²SCAN dielectric matrix at one q-point with its ground state (18 atoms, 4 k-points, 1,152 empty bands, 150 eV screening cutoff): 39 s on 16 vCPUs (AMD EPYC).", "Our DFT code, DD-RSH-CAM single point (18 atoms, 16 k-points): 34 s on 16 vCPUs (AMD EPYC).", "Our DFT code, DD-RSH-CAM's screened stand-in single point with band energies (18 atoms, 16 k-points, bands at 1 k-point): 50 s on 16 vCPUs (AMD EPYC).", "Our DFT code, r²SCAN single point (18 atoms, 32 k-points): 10 s on 4 vCPUs (AMD EPYC).", "Our DFT code, HSE06 single point with band energies (18 atoms, 16 k-points, bands at 1 k-point): 37 s on 16 vCPUs (AMD EPYC).", "Our DFT code, r²SCAN single point with band energies (18 atoms, 75 k-points, bands at 4 k-points): 11 s on 4 vCPUs (AMD EPYC).", "Our DFT code, r²SCAN DFPT Γ-point phonons, permittivity and Born charges with their ground state (18 atoms, 32 k-points, further k-points of its own for the field's response): 23 s on 16 vCPUs (AMD EPYC).", "pydefect, finite-size charge corrections, 10 runs: 2 to 5 s each on 4 vCPUs, summing to 29 s.", "Its runs, timed or not, include those on the perfect crystal, and the semilocal search for the defect's structures."]}}